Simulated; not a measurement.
{"formula": "SrBi2O6", "space_group": "P-31m", "property": "Seebeck coefficient against doping and temperature", "of": {"carriers": "electrons"}, "method": {"name": "Boltzmann equation at a constant relaxation time, on HSE06's bands with spin–orbit coupling, as our own script fitted them to its levels and r²SCAN's", "program": "The DFT code and BoltzTraP2 26.3.1"}, "notes": ["BoltzTraP2 interpolated the bands from 73 k-points that symmetry leaves distinct, and misses further points near the edges by about 6 meV.", "Each mass is that of one parabolic band with as many electrons and the same conductivity or Seebeck coefficient.", "The values without an axis are for grains of all orientations side by side.", "While one sign of carrier conducts, the coefficient depends on how the relaxation time changes with energy, and not on its length. The second set of values has scattering in proportion to the density of states, which in doped crystals missed measurements by more, nearly always falling short, and sometimes had the wrong sign.", "The highest power factor is sought among the dopings of 10¹⁷ to 10²¹ per cm³ that give the coefficient the carriers' own sign, and leave the Fermi level within 0.5 eV of the gap.", "Doping only moves the Fermi level in the static crystal's bands, which is crude at 10²¹ per cm³. Phonon drag and polarons are left out, and whether the crystal can be so doped or so heated isn't calculated.", "The remaining notes are on the crystal's structure and ground state.", "The gap in r²SCAN is typically 20 to 30% too narrow, by our tests."], "caution": "Some of these results are doubtful; see the notes after them.", "values": {"net_doping_per_cm3": [1e+18, 1e+19, 1e+20, 1e+21], "seebeck_coefficient_microvolt_per_K": {"300 K": [-382, -193, -59, null], "600 K": [-473, -278, -111, null], "900 K": [-528, -332, -152, null]}, "seebeck_coefficient_with_scattering_by_density_of_states_microvolt_per_K": {"300 K": [-330, -149, -33, null], "600 K": [-420, -228, -69, null], "900 K": [-472, -276, -101, null]}, "seebeck_coefficient_by_axis_microvolt_per_K": {"a": {"300 K": [-382, -194, -60, null], "600 K": [-474, -279, -112, null], "900 K": [-530, -333, -154, null]}, "c": {"300 K": [-380, -192, -58, null], "600 K": [-470, -276, -108, null], "900 K": [-524, -327, -147, null]}}, "conductivity_over_relaxation_time_1e18_per_ohm_m_s": {"300 K": [0.066, 0.65, 5.9, null], "600 K": [0.062, 0.62, 5.7, null], "900 K": [0.059, 0.58, 5.5, null]}, "conductivity_over_relaxation_time_by_axis_1e18_per_ohm_m_s": {"a": {"300 K": [0.073, 0.72, 6.6, null], "600 K": [0.069, 0.69, 6.4, null], "900 K": [0.066, 0.65, 6.2, null]}, "c": {"300 K": [0.052, 0.51, 4.5, null], "600 K": [0.048, 0.48, 4.3, null], "900 K": [0.045, 0.44, 4.1, null]}}, "fermi_level_above_the_conduction_band_bottom_eV": {"300 K": [-0.05, 0.02, 0.17, null], "600 K": [-0.16, -0.03, 0.16, null], "900 K": [-0.28, -0.1, 0.13, null]}, "conductivity_mass_in_electron_masses": {"300 K": [0.43, 0.43, 0.47, null], "600 K": [0.45, 0.46, 0.49, null], "900 K": [0.48, 0.48, 0.51, null]}, "seebeck_mass_in_electron_masses": {"300 K": [0.42, 0.42, 0.43, null], "600 K": [0.43, 0.43, 0.44, null], "900 K": [0.44, 0.44, 0.45, null]}, "highest_power_factor_over_relaxation_time_1e10_W_per_m_K2_s": {"300 K": 2.7, "600 K": 7.2, "900 K": 13}, "doping_at_that_power_factor_per_cm3": {"300 K": 2e+19, "600 K": 7e+19, "900 K": 1e+20}, "seebeck_coefficient_at_that_power_factor_microvolt_per_K": {"300 K": -131, "600 K": -137, "900 K": -140}, "gap_of_these_bands_eV": 2.81}, "structure": {"cell": {"a": 5.571, "c": 5.369}, "sites": [["Sr", "1a", 0, 0, 0], ["Bi", "2d", "1/3", "2/3", 0.5], ["O", "6k", 0.3706, 0, 0.2831]], "relaxed_in": "r²SCAN", "starting_structure": "a measured one from the Crystallography Open Database"}, "ground_state": {"method": "r²SCAN", "program": "dft", "energy_above_hull_meV_per_atom": 21, "magnetic_order": "none"}, "notes_on_the_results": {"notes": ["The bands are r²SCAN's, corrected by a fit to HSE06's own levels at 55 k-points. Near the edges the fit misses a point that is left out of it by about 18 meV, on average.", "The bands have a gap of 2.81 eV, against a gap of 1.82 eV in r²SCAN with spin–orbit coupling.", "Within 0.3 eV of their bottom, the conduction bands have minima at Γ (one valley). Near the valence band's top the fit misses one of HSE06's own levels by 67 meV.", "A null Seebeck coefficient at one doping is where the Fermi level would lie over 0.5 eV beyond the gap, which wasn't calculated.", "The remaining notes are on the crystal's structure and ground state.", "Learned potentials relaxed some other structures of this formula and put them higher, and DFT didn't calculate them, so one may still be lower."], "on_the_method": {"known_error": "In our only tests with gaps over 1 eV in r²SCAN, on three oxides and TiCoSb, whose gaps reach 2.2 eV, it fell short of all 14 measured coefficients, typically by a third."}}, "run_times": {"this_property": ["r²SCAN+SOC single point with band energies, 3 runs (9 atoms, 80 k-points): from 9 s (bands at 16 k-points) to 11 s (bands at 44 k-points) on 16 vCPUs (AMD EPYC), summing to 30 s.", "r²SCAN+SOC single point with band energies, 2 runs (9 atoms, 80 k-points): 13 s (bands at 6 k-points) and 17 s (bands at 13 k-points) on 4 vCPUs (AMD EPYC).", "Gaussian-process model of a hybrid's correction to the bands, 4 runs: 2 s each on 4 vCPUs (AMD EPYC), summing to 8 s.", "HSE06+SOC single point with band energies, 3 runs (9 atoms, 4×4×4 k-mesh, light settings): from 69 s (bands at 18 k-points) to 93 s (bands at 12 k-points) on 16 vCPUs (AMD EPYC), summing to 4.0 min.", "BoltzTraP2, band interpolation and Boltzmann transport (9 atoms, 11 bands, 73 irreducible k-points): 10 s on 4 vCPUs (AMD EPYC).", "BoltzTraP2, band interpolation and search for valleys (9 atoms, 11 bands, 73 irreducible k-points): 4 s on 4 vCPUs (AMD EPYC).", "Together these used 75 vCPU-minutes."]}}